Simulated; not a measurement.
{"formula": "K2Ca(CO3)2", "space_group": "R-3m", "property": "relaxed structure and ground state", "method": {"name": "B3LYP", "program": "dft", "in_general": "The crystal is relaxed with density functional theory in a plane-wave PAW code, using B3LYP, a hybrid functional that was fitted to molecules, with a fifth of exact exchange, with spin. DFT starts from a learned potential's guess (PET-MAD or PET-OMat) where that lies near the starting structure, and from the starting structure too where the guess goes far. A few collinear magnetic orders are tried wherever a moment survives, and the relaxation keeps the starting symmetry unless such an order lowers it. All this is at 0 K, for perfectly ordered crystals, without zero-point energy, spin–orbit coupling, a Hubbard U or long-range dispersion forces. Here r²SCAN relaxes each crystal first and searches its magnetic orders. B3LYP then relaxes it again on a coarser k-mesh, and its energy is corrected to the usual mesh by the change that r²SCAN shows between the two. In HSE06, where we tested it, that leaves an error of about 2 meV per atom in an insulator, and up to 20 in a metal. Where both functionals give a crystal no moments and a gap of over 0.15 eV, and r²SCAN shows that the coarser mesh displaces its structure, that is corrected in the same way."}, "values": {"volume_Å3_per_atom": 14.34, "density_g_per_cm3": 2.51, "formation_energy_eV_per_atom": -2.162, "band_gap_eV": 6.37, "least_direct_gap_eV": 6.37, "magnetic_order": "none"}, "structure": {"cell": {"a": 5.412, "c": 18.664}, "sites": [["K", "6c", 0, 0, 0.2086], ["Ca", "3a", 0, 0, 0], ["C", "6c", 0, 0, 0.4109], ["O", "18h", 0.1373, 0.8627, 0.5886]], "relaxed_in": "B3LYP", "starting_structure": "a measured one from the Crystallography Open Database", "before_relaxation": {"space_group": "R-3m", "cell": {"a": 5.382, "c": 18.156}, "sites": [["K", "6c", 0, 0, 0.2093], ["Ca", "3a", 0, 0, 0], ["C", "6c", 0, 0, 0.4117], ["O", "18h", 0.1378, 0.8622, 0.5875]]}}, "measured": ["Measured at an unlisted temperature: a = 5.382 Å and c = 18.156 Å (Effenberger and Langhof, Acta Crystallographica C, 1984; COD 9016684). The relaxed volume is 4.0% larger. In the measured cell, the relaxed fractional coordinates put every atom within 0.03 Å of its measured place."], "notes_on_the_results": {"notes": ["Relaxed K₂Ca(CO₃)₂: space group R-3m, 11 atoms in the primitive cell, 14.34 Å³ per atom, 2.51 g/cm³", "Neighbours: K has 9 O (6 at 2.86 and 3 at 3.05 Å). Ca has 6 O at 2.34 Å [CaO₆ octahedron, angles 85 to 95°]. C has 3 O at 1.29 Å. O has 1 C at 1.29 Å, 1 Ca at 2.34 Å and 3 K (2 at 2.86 and 1 at 3.05 Å). The shortest K–C distance is 3.25 Å, K–K 3.50 Å and K–Ca 3.89 Å.", "Formation energy: −2.162 eV per atom, from bcc K (space group Im-3m), fcc Ca (space group Fm-3m), graphite (space group P6_3/mmc) and O₂ molecules.", "Magnetism: no moments.", "r²SCAN had relaxed the crystal to 13.67 Å³ per atom.", "Band gap (B3LYP): 6.37 eV, direct, at Γ. On this structure r²SCAN's gap is 4.90 eV, and direct."]}, "run_times": {"this_calculation": ["r²SCAN single point, 4 runs (11 atoms): from 3 s (25 k-points) to 10 s (108 k-points, spin-polarised) on 4 vCPUs (AMD EPYC), summing to 25 s.", "r²SCAN relaxation (11 atoms, 108 k-points, 6 steps): 10 s on 4 vCPUs (AMD EPYC).", "B3LYP relaxation (11 atoms, 25 k-points, 7 steps): 14 s on 16 vCPUs (AMD EPYC).", "r²SCAN single point with band energies, 2 runs (11 atoms, 108 k-points): 4 s (bands at 13 k-points) and 5 s (bands at 60 k-points) on 4 vCPUs (AMD EPYC).", "B3LYP single point with band energies (11 atoms, 36 k-points, bands at 2 k-points): 7 s on 16 vCPUs (Intel Xeon).", "Together these used 8.5 vCPU-minutes."]}}